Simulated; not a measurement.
{"formula": "K2ZnO2", "space_group": "Ibam", "property": "infrared spectrum", "method": {"name": "r²SCAN, from the harmonic vibrations at Γ and the Born charges", "program": "dft", "known_error": "In our tests of r²SCAN on 200 measured infrared and Raman lines of 41 crystals, half of the frequencies were within 1.6% and nine in ten within 7%, soft ones worst, but no intensity was compared with a measurement."}, "notes": ["By symmetry, the optical modes are 4Ag + 5B1g + 3B2g + 3B3g, seen in Raman spectra alone; 2B1u + 4B2u + 4B3u, seen in infrared spectra alone; and 2Au, seen in neither.", "Only a few kinds of bond are examined in naming a mode's motion, so it may also stretch others.", "The lines are at their harmonic, transverse frequencies. Stability away from Γ wasn't calculated. Intensities are areas, averaged over directions and for a mole of the formula as it's written. A relative one has the largest as 100, and is null where symmetry forbids the line. Brackets give the direction of the field that is absorbed. Only the main shares of the kinetic energy are given.", "The remaining notes are on the crystal's structure and ground state.", "The gap in r²SCAN is typically 20 to 30% too narrow, by our tests."], "values": {"infrared_active_lines": 10, "strongest_line_cm-1": 328, "its_intensity_km_per_mol": 635, "total_intensity_km_per_mol": 1824, "highest_polar_longitudinal_frequency_cm-1": 485, "lines": [{"frequency_cm-1": 58, "symmetry": "B3g", "relative_intensity": null, "raman_active": true, "kinetic_energy": "K 84%, Zn 15%"}, {"frequency_cm-1": 71, "symmetry": "B1u (∥ c)", "relative_intensity": 17, "raman_active": false, "kinetic_energy": "K 55%, Zn 29%, O 16%"}, {"frequency_cm-1": 102, "symmetry": "B3u (∥ a)", "relative_intensity": 0, "raman_active": false, "kinetic_energy": "K 87%"}, {"frequency_cm-1": 106, "symmetry": "B2g", "relative_intensity": null, "raman_active": true, "kinetic_energy": "Zn 73%, K 23%"}, {"frequency_cm-1": 127, "symmetry": "B2u (∥ b)", "relative_intensity": 1, "raman_active": false, "kinetic_energy": "K 77%, Zn 20%"}, {"frequency_cm-1": 132, "symmetry": "B1g", "relative_intensity": null, "raman_active": true, "kinetic_energy": "K 90%"}, {"frequency_cm-1": 141, "symmetry": "Ag", "relative_intensity": null, "raman_active": true, "kinetic_energy": "K 99%"}, {"frequency_cm-1": 148, "symmetry": "B1g", "relative_intensity": null, "raman_active": true, "kinetic_energy": "K 97%"}, {"frequency_cm-1": 148, "symmetry": "Au", "relative_intensity": null, "raman_active": false, "kinetic_energy": "K 100%"}, {"frequency_cm-1": 162, "symmetry": "B3g", "relative_intensity": null, "raman_active": true, "kinetic_energy": "Zn 78%, K 16%"}, {"frequency_cm-1": 170, "symmetry": "B3u (∥ a)", "relative_intensity": 29, "raman_active": false, "kinetic_energy": "K 59%, O 29%"}, {"frequency_cm-1": 176, "symmetry": "B2g", "relative_intensity": null, "raman_active": true, "kinetic_energy": "K 77%, Zn 22%"}, {"frequency_cm-1": 182, "symmetry": "Ag", "relative_intensity": null, "raman_active": true, "kinetic_energy": "K 98%"}, {"frequency_cm-1": 194, "symmetry": "B1g", "relative_intensity": null, "raman_active": true, "kinetic_energy": "O 88%"}, {"frequency_cm-1": 201, "symmetry": "B2u (∥ b)", "relative_intensity": 11, "raman_active": false, "kinetic_energy": "K 72%, Zn 21%"}, {"frequency_cm-1": 244, "symmetry": "B2u (∥ b)", "relative_intensity": 18, "raman_active": false, "kinetic_energy": "O 89%"}, {"frequency_cm-1": 248, "symmetry": "Ag", "relative_intensity": null, "raman_active": true, "kinetic_energy": "O 97%"}, {"frequency_cm-1": 269, "symmetry": "B1g", "relative_intensity": null, "raman_active": true, "kinetic_energy": "Zn 72%, O 20%"}, {"frequency_cm-1": 276, "symmetry": "B3u (∥ a)", "relative_intensity": 14, "raman_active": false, "kinetic_energy": "O 67%, Zn 23%"}, {"frequency_cm-1": 328, "symmetry": "B1u (∥ c)", "relative_intensity": 100, "raman_active": false, "kinetic_energy": "O 66%, Zn 34%", "motion": "stretches Zn–O"}, {"frequency_cm-1": 334, "symmetry": "B2g", "relative_intensity": null, "raman_active": true, "kinetic_energy": "O 96%", "motion": "stretches Zn–O"}, {"frequency_cm-1": 354, "symmetry": "B3g", "relative_intensity": null, "raman_active": true, "kinetic_energy": "O 93%", "motion": "stretches Zn–O"}, {"frequency_cm-1": 377, "symmetry": "B2u (∥ b)", "relative_intensity": 55, "raman_active": false, "kinetic_energy": "O 84%, Zn 16%", "motion": "stretches Zn–O"}, {"frequency_cm-1": 390, "symmetry": "B3u (∥ a)", "relative_intensity": 43, "raman_active": false, "kinetic_energy": "O 84%, Zn 16%", "motion": "stretches Zn–O"}, {"frequency_cm-1": 437, "symmetry": "Au", "relative_intensity": null, "raman_active": false, "kinetic_energy": "O 100%", "motion": "stretches Zn–O"}, {"frequency_cm-1": 472, "symmetry": "B1g", "relative_intensity": null, "raman_active": true, "kinetic_energy": "O 83%, Zn 17%", "motion": "stretches Zn–O"}, {"frequency_cm-1": 496, "symmetry": "Ag", "relative_intensity": null, "raman_active": true, "kinetic_energy": "O 100%", "motion": "stretches Zn–O"}]}, "structure": {"cell": {"a": 5.952, "b": 10.438, "c": 5.373}, "sites": [["K", "8j", 0.1372, 0.3475, 0], ["Zn", "4a", 0, 0, 0.25], ["O", "8j", 0.1854, 0.0957, 0]], "relaxed_in": "r²SCAN", "starting_structure": "a calculated one from the Materials Project"}, "ground_state": {"method": "r²SCAN", "program": "dft", "energy_above_hull_meV_per_atom": 0, "magnetic_order": "none"}, "notes_on_the_results": {"notes": ["The Born charges, as means over directions and each element's atoms, are 1.14 for K, 1.71 for Zn and −1.99 for O. A line's dipole needn't follow from the mean Born charges, since their principal values run from 1.31 to 2.34 for Zn and from −2.23 to −1.50 for O."]}, "run_times": {"this_property": ["r²SCAN DFPT Γ-point phonons, permittivity and Born charges with their ground state (10 atoms, 96 k-points, further k-points of its own for the field's response): 59 s on 4 vCPUs (Intel Xeon 6975P-C)."]}}